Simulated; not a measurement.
{"formula": "K3CeSb2Te6", "space_group": "C2/m", "property": "orbital make-up of the electronic states", "method": {"name": "r²SCAN+rVV10, with Löwdin's projections of the states", "program": "our DFT code", "known_error": "In our tests on 61 crystals, our DFT code and VASP agreed within 0.05 eV on a centre and 1 point on a share nine times in ten, but another choice of orbitals often changes a share by 10 to 60% of itself, and typically moves a centre by 0.1 eV, or by 0.3 for an early metal's d and 0.7 for a metal's p."}, "notes": ["Our DFT code projects the states on free atoms' orbitals, made orthogonal by Löwdin's method, and our own script averages over energy, so counts and shares are approximate.", "A shell's centre is the mean energy of the middle 80% of its filled states, over all its element's atoms, and its marks are the means around their 10% and 90% points. Its count includes its share of the bonds, so a formally empty shell has one too.", "Energies are from the valence-band top, and states are counted down to −12 eV, or −17 for K 3p, Ce 5d, Sb 5s, Sb 5p, Te 5s and Te 5p. A shell may have gaps between its marks, so its centre is a mean and needn't be a level. Weight in a distant band can pull a mark far out, and the centre too.", "The shares of the highest filled and the lowest empty state are means over any states that are degenerate with them. Those within 0.3 eV can differ, since a flatter band nearby can outweigh that state.", "The rest of the states lies in shells that aren't named, such as most elements' outer s, or in no orbital, as between the atoms. Most metals' empty p shells aren't projected on, so their neighbours' counts and shares take in part of that weight.", "The d shell of Ce is wide enough to take in part of the neighbours' states, so its weight in the filled states can be too high.", "These states are calculated without spin–orbit coupling, which would split Ce 4f, Sb 5p and Te 5p.", "The remaining notes are on the crystal's structure and ground state.", "r²SCAN leaves the 4f electron of trivalent Ce at the Fermi level, which can make an insulator a metal. A partly filled 4f shell has several states in r²SCAN, and a calculation can end in one that is up to 0.1 eV per atom above the lowest.", "r²SCAN+rVV10 can choose the wrong magnetic order, or give one to a crystal that really has none."], "caution": "The crystal's structure or ground state is in some doubt; see the notes after the results.", "structure": {"cell": {"a": 7.846, "b": 13.594, "c": 8.527, "beta": 107.91}, "sites": [["K", "2a", 0, 0, 0], ["K", "4g", 0, 0.3357, 0], ["Ce", "2d", 0, 0.5, 0.5], ["Sb", "4h", 0, 0.1672, 0.5], ["Te", "4i", 0.2266, 0, 0.7113], ["Te", "8j", 0.2428, 0.328, 0.712]], "relaxed_in": "r²SCAN+rVV10", "starting_structure": "a calculated one from the Alexandria database"}, "values": {"filled_shells": {"K 3p": {"electrons_per_atom": 6.0, "centre_eV": -14.49, "lower_mark_eV": -14.6, "upper_mark_eV": -14.4}, "Ce 5d": {"electrons_per_atom": 1.8, "centre_eV": null, "lower_mark_eV": null, "upper_mark_eV": -1.2}, "Ce 4f": {"electrons_per_atom": 1.2, "centre_eV": -0.14, "lower_mark_eV": -1.4, "upper_mark_eV": 0.0}, "Sb 5s": {"electrons_per_atom": 2.0, "centre_eV": -8.86, "lower_mark_eV": -12.1, "upper_mark_eV": -1.6}, "Sb 5p": {"electrons_per_atom": 2.6, "centre_eV": null, "lower_mark_eV": null, "upper_mark_eV": -2.7}, "Te 5s": {"electrons_per_atom": 1.8, "centre_eV": -10.84, "lower_mark_eV": -11.9, "upper_mark_eV": -8.7}, "Te 5p": {"electrons_per_atom": 4.7, "centre_eV": -2.23, "lower_mark_eV": -4.2, "upper_mark_eV": -1.2}}, "shares_within_0.3_eV_of_the_valence_band_top_percent": {"Ce 4f": 100}, "shares_within_0.3_eV_of_the_conduction_band_bottom_percent": {"Ce 4f": 79, "Sb 5p": 9, "Te 5p": 7, "Ce 5d": 1, "Te 5s": 1, "the rest": 4}, "shares_of_the_highest_filled_state_percent": {"Ce 4f": 100}, "shares_of_the_lowest_empty_state_percent": {"Ce 4f": 50, "Sb 5p": 25, "Te 5p": 16, "Te 5s": 2, "the rest": 7}, "other_spins_edge_below_the_valence_band_top_eV": 0.69, "other_spins_edge_above_the_conduction_band_bottom_eV": 0.1, "top_and_bottom_have_opposite_spins": false}, "ground_state": {"method": "r²SCAN+rVV10", "program": "our DFT code", "energy_above_hull_meV_per_atom": 8, "magnetic_order": "ferromagnetic", "kind_of_order_is_decided_in_this_method": false}, "notes_on_the_results": {"notes": ["Part of Ce 5d lies far down, among the s bands, which pull its lower mark down to −9.8 eV, and can pull its centre too, which comes out at −2.95 eV, so neither is given as a value.", "Part of Sb 5p lies far down, among the s bands, which pull its lower mark down to −9.0 eV, and can pull its centre too, which comes out at −4.06 eV, so neither is given as a value.", "The highest energy at which K 3p holds most of the states is −14.42 eV, and the next band begins 1.90 eV above that.", "The remaining notes are on the crystal's structure and ground state.", "The magnetic order is undecided, since the lowest states are too close to rank with confidence.", "The magnetic order is in doubt, since the runs that ranked the orders may have filled the orbitals differently.", "Beside the open 4f shell of trivalent Ce, the gap in r²SCAN+rVV10 usually opens at the 4f levels, and one of this size was typically a third of HSE06's in our tests."]}, "run_times": {"this_property": ["Our DFT code, r²SCAN+rVV10 single point with density of states (12 atoms, 100 k-points, 700-point k-mesh for the density of states, spin-polarised): 5.5 min on 16 vCPUs (Intel Xeon)."]}}